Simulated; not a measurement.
{"formula": "RaPuCl6", "space_group": "R-3", "property": "effective masses", "method": {"name": "r²SCAN+rVV10 without spin–orbit coupling or phonons, as the bare bands' conductivity masses, averaged over each edge's carriers at 300 K", "program": "The DFT code and BoltzTraP2 26.3.1"}, "notes": ["A carrier's mass is the harmonic mean over directions.", "The distance to the next band is the least at one k-point, among the states within 0.1 eV of the edge.", "A density-of-states mass is that of one band with both spins which would hold as many carriers.", "The moments are held in their order, which a real crystal may have lost at 300 K. Another order, even of nearly the same energy, can halve or double a heavy mass.", "In reality an actinide's 5f bands are much changed by spin–orbit coupling and by correlation, which are left out, so the figures for any edge that is made of them are only a rough guide.", "Coordinates of k are in the reciprocal axes of the conventional cell.", "The remaining notes are on the crystal's structure and ground state.", "Nearly all the compounds of Ra from which the hull is built are copies of like elements' compounds, so a missing competing phase is likelier than usual.", "A partly filled 5f shell has several states in r²SCAN, and a calculation can end in one that is up to 0.1 eV per atom above the lowest, with another gap and another ranking of the magnetic orders.", "r²SCAN puts the filled 5f levels of plutonium too high and the empty ones too low, so the real gap may be much wider than r²SCAN's, as it was by 1.5 to 2 eV in our tests of three dioxides.", "r²SCAN+rVV10 can choose the wrong magnetic order, or give one to a crystal that really has none."], "caution": "Some of these results are doubtful; see the notes after them.", "structure": {"cell": {"a": 6.761, "c": 19.692}, "sites": [["Ra", "3a", 0, 0, 0], ["Pu", "3b", 0, 0, 0.5], ["Cl", "18f", 0.0612, 0.3348, 0.4214]], "relaxed_in": "r²SCAN+rVV10", "starting_structure": "a guess, made by putting other elements into another crystal's structure, with its cell estimated from like compounds, by learned potentials and a fit to DFT's volumes"}, "values": {"electron_mass_mₑ": 32, "electron_masses_by_direction_mₑ": {"in the ab plane": 46, "along c": 20}, "electron_density_of_states_mass_mₑ": 8.6, "effective_density_of_conduction_states_at_300_K_per_cm3": 6.3e+20, "conduction_bottom_at": "zone-boundary point k = (0, 0, 1.5)", "distance_to_the_next_conduction_band_of_its_spin_eV": 0.32, "distance_to_the_conduction_bottom_of_the_other_spin_eV": 1.04, "hole_mass_mₑ": 13, "hole_masses_by_direction_mₑ": {"in the ab plane": 28, "along c": 6.1}, "hole_density_of_states_mass_mₑ": 9.1, "effective_density_of_valence_states_at_300_K_per_cm3": 6.9e+20, "valence_top_at": "Γ", "distance_to_the_next_valence_band_of_its_spin_eV": 0.14, "distance_to_the_valence_top_of_the_other_spin_eV": 0.66}, "ground_state": {"method": "r²SCAN+rVV10", "program": "dft", "energy_above_hull_meV_per_atom": 52, "magnetic_order": "ferromagnetic", "kind_of_order_is_decided_in_this_method": false}, "notes_on_the_results": {"notes": ["The gap of these bands, 1.20 eV, is well under HSE06's, 2.83, so their edges may be other states than the real ones, or have other shapes.", "The remaining notes are on the crystal's structure and ground state.", "The ground state's moments on plutonium are the spins alone, without the orbital moments that spin–orbit coupling brings. The real moments on plutonium, and their order, may be quite different, or they may vanish.", "The magnetic order is undecided, since the lowest states are too close to rank with confidence.", "The gap depends on the order: in r²SCAN+rVV10 and on the same k-points, another state, with opposed spins and no net moment, has a gap that is 0.08 eV wider."], "on_the_method": {"known_error": "We have no test on magnets or on bands as narrow as its electrons' and holes', whose masses depend strongly on the functional, and whose real carriers often hop as small polarons."}}, "run_times": {"this_property": ["r²SCAN+rVV10 single point with band energies, 5 runs (8 atoms, 196 k-points, spin-polarised): from 33 s (bands at 220 k-points) to 53 s (bands at 40 k-points) on 16 vCPUs, summing to 3.6 min.", "BoltzTraP2, band interpolation and Boltzmann transport (8 atoms, 6 bands, 223 irreducible k-points): 6 s on 4 vCPUs (Intel Xeon).", "Together these used 58 vCPU-minutes."]}}